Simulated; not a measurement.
{"formula": "Y3PN5", "space_group": "I4/mcm", "property": "Bader charges", "method": {"name": "r²SCAN, with Bader's analysis of the density", "program": "our DFT code", "known_error": "In our tests on over 100 crystals, our DFT code's and VASP's mean charges of an element differed by 0.01 e in the median, and by about 0.3 e at most, in perchlorates, where our DFT code's match a calculation with all the electrons."}, "notes": ["Sites are numbered by element in the order of the structure's list, and are given only where an element's atoms differ by 0.05 e or more.", "A Bader charge is not an oxidation state: in a salt it's usually smaller, and in an alloy it also counts how the atoms share the space.", "Our own script averages the atoms' charges, and gives any maximum of the density on a bond between two like atoms of a non-metal or metalloid to those atoms.", "Electrons between the atoms, as in an electride, count as an atom's unless the density has a maximum there."], "caution": "The crystal's structure or ground state is in some doubt; see the notes after the results.", "structure": {"cell": {"a": 6.454, "c": 10.536}, "sites": [["Y", "4a", 0, 0, 0.25], ["Y", "8h", 0.1796, 0.6796, 0], ["P", "4b", 0, 0.5, 0.25], ["N", "4c", 0, 0, 0], ["N", "16l", 0.1389, 0.6389, 0.348]], "relaxed_in": "r²SCAN", "starting_structure": "a calculated one from the Alexandria database"}, "values": {"mean_charges_e": {"Y": 2.06, "P": 3.55, "N": -1.95}, "charges_of_unlike_sites_e": {"Y1": 2.11, "Y2": 2.04, "N1": -1.65, "N2": -2.02}, "mean_basin_volumes_Å3": {"Y": 12.4, "P": 3.4, "N": 13.8}}, "ground_state": {"method": "r²SCAN", "program": "our DFT code", "energy_above_hull_meV_per_atom": 139, "magnetic_order": "ferromagnetic"}, "notes_on_the_results": {"notes": ["The remaining notes are on the crystal's structure and ground state.", "DFT often gives a metal weak moments that the real one lacks, so this one's may not be real."]}, "run_times": {"this_property": ["Our DFT code, r²SCAN single point with Bader charges (18 atoms, 432 k-points, spin-polarised): 23 s on 16 vCPUs (AMD EPYC)."]}}